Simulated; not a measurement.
{"formula": "K2LiCoH6", "space_group": "P-3m1", "property": "refractive index and optical absorption", "method": {"name": "r²SCAN by independent particles, moved to HSE06's gap, without excitons, local fields, phonons or spin–orbit coupling", "program": "dft"}, "notes": ["The onsets share the error of HSE06's gap. In our tests on eight compounds of Cr, Fe, Co or Ni without moments, HSE06's gap was always wider than the measured one, by 0.5 to 2.3 eV, about as much as it lay above plain r²SCAN's.", "The remaining notes are on the crystal's structure and ground state.", "The gap in r²SCAN is typically 20 to 30% too narrow, by our tests."], "caution": "Some of these results are doubtful; see the notes after them.", "values": {"refractive_index_at_long_wavelengths": 1.67, "electronic_permittivity": 2.78, "refractive_index_at_589_nm": 1.7, "refractive_index_at_589_nm_by_polarisation": {"across c": 1.68, "along c": 1.73}, "birefringence_at_long_wavelengths": 0.045, "birefringence_at_589_nm": 0.052, "abbe_number": 33, "onset_of_direct_absorption_at_1_per_μm_eV": 4.75, "onset_above_band_gap_eV": 0.23, "onset_of_direct_absorption_at_10_per_μm_eV": 6.5, "direct_absorption_at_589_nm_per_μm": 0, "efficiency_of_an_ideal_solar_cell_0.5_μm_thick_by_direct_absorption_percent": 0.0}, "structure": {"cell": {"a": 5.583, "c": 4.694}, "sites": [["K", "2d", "1/3", "2/3", 0.276], ["Li", "1a", 0, 0, 0], ["Co", "1b", 0, 0, 0.5], ["H", "6i", 0.1315, 0.8685, 0.6913]], "relaxed_in": "r²SCAN", "starting_structure": "a calculated one, made by putting other elements into a structure from the Materials Project or the Crystallography Open Database and relaxing it with the learned potential PET-OMat"}, "ground_state": {"method": "r²SCAN", "program": "dft", "energy_above_hull_meV_per_atom": 0, "magnetic_order": "none"}, "notes_on_the_results": {"notes": ["The shift to HSE06's gap, of 1.95 eV, is probably set by d or f levels. It would then be false for the other transitions, and this spectrum far from the real one.", "Every transition is moved up by 1.95 eV, which makes the least direct gap 4.54 eV, as in HSE06. The band gap in HSE06 is 4.52 eV, and without phonons nothing is absorbed between the two.", "The transition across r²SCAN's least direct gap, at L, is forbidden or nearly so: its Kane energy 2|p|²/m is under 0.01 eV. The first transition at that point whose mean Kane energy is 1 eV or more lies 1.98 eV higher.", "Some polarisation reaches 1 per μm at 4.68 eV, and at 5.96 eV all of them do, a spread of 1.28 eV. By axis, it is first reached at 5.96 eV across c and 4.68 eV along c. In between, the strongest absorption falls back to 1.7 per μm, at 5.96 eV.", "Up to 12 eV, the mean ε₂, smoothed by 0.1 eV, has peaks of 6.4 at 7.1 eV, 2.4 at 9.3 eV and 2.4 at 10.3 eV.", "If this gap lies between the filled and the empty d levels of Co, HSE06 may overstate it, since in pyrite it sets such levels over 1 eV farther apart than GW does (Zhang and Jiang, 2021, Front. Chem. 9, 747972). The onsets would then be too high, and the index too low."], "on_the_method": {"known_error": "In our test on pyrite, in which so large a shift was set by d levels, this method put the edge of absorption over 1 eV too high."}}, "run_times": {"this_property": ["HSE06 single point with band energies (10 atoms, 80 k-points, bands at 4 k-points): 10 s on 16 vCPUs (AMD EPYC).", "r²SCAN single point with independent-particle optics (10 atoms, 150 k-points, 56 bands, k·p interpolation between the k-points): 27 s on 4 vCPUs (Intel Xeon).", "r²SCAN single point with independent-particle optics (10 atoms, 150 k-points, 1 k-point for the optics, 21 empty bands): 7 s on 4 vCPUs (Intel Xeon).", "Together these used 4.9 vCPU-minutes."]}}